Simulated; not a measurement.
{"formula": "YRu4P2", "space_group": "P4_2/mnm", "property": "plasma frequency and Fermi velocity", "method": {"name": "r²SCAN", "program": "The DFT code and BoltzTraP2 26.3.1", "known_error": "In our tests on 28 metals, its plasma frequencies missed the measured ones by 13% in the median and were mostly too high, most of all in the magnets Fe and FeSn, at 1.7 and 2.6 times the measured."}, "notes": ["BoltzTraP2 interpolated the bands from 255 irreducible k-points. The sums over the Fermi surface are at 300 K, without spin–orbit coupling. The plasma frequency is Drude's, unscreened. All electrons are taken to have one mean free path λ, which isn't calculated. Correlations that make electrons heavier are left out."], "structure": {"cell": {"a": 7.444, "c": 3.758}, "sites": [["Y", "2a", 0, 0, 0], ["Ru", "8i", 0.1642, 0.5727, 0], ["P", "4f", 0.2749, 0.2749, 0]], "relaxed_in": "r²SCAN", "starting_structure": "a calculated one from the Alexandria database"}, "values": {"plasma_frequency_eV": 2.76, "rms_fermi_velocity_1e5_m_per_s": 2.4, "resistivity_times_mean_free_path_1e-16_ohm_m2": 17.2, "lowest_plasma_frequency_eV": 2.67, "highest_plasma_frequency_eV": 2.94, "resistivity_times_mean_free_path_along_best_axis_1e-16_ohm_m2": 15.6, "resistivity_times_mean_free_path_along_worst_axis_1e-16_ohm_m2": 18.2}, "ground_state": {"method": "r²SCAN", "program": "dft", "energy_above_hull_meV_per_atom": 79, "magnetic_order": "none"}, "notes_on_the_results": {"notes": ["The plasma frequency is 2.67 eV in the ab plane and 2.94 along c, with a root mean square of 2.76. On their own k-mesh, these sums have 0.75 states per eV and atom at the Fermi level.", "The resistivity times λ is 18.2 × 10⁻¹⁶ Ω m² in the ab plane and 15.6 along c, with a harmonic mean of 17.2."]}, "run_times": {"this_property": ["r²SCAN single point with band energies (14 atoms, 216 k-points, bands at 48 k-points): 29 s on 4 vCPUs (Intel Xeon).", "r²SCAN single point with band energies, 4 runs (14 atoms, 216 k-points): from 6 s (bands at 110 k-points) to 35 s (bands at 320 k-points) on 16 vCPUs, summing to 76 s.", "BoltzTraP2, band interpolation and Boltzmann transport, 3 runs (14 atoms): from 4 s (9 bands, 48 irreducible k-points) to 5 s (12 bands, 255 irreducible k-points) on 4 vCPUs (Intel Xeon), summing to 14 s.", "Together these used 23 vCPU-minutes."]}}